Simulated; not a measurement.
{"formula": "CeCr2Al20", "space_group": "Fd-3m", "property": "magnetic moments under pressure", "method": {"name": "r²SCAN, from cells of slightly less and more volume with the shape and atoms relaxed, at 0 K", "program": "dft", "known_error": "In our tests of r²SCAN on three strongly magnetic metals, the net moment's fall with pressure was within 12% of the measured one in two of them, but three times too small in YFe₂, and in 29 crystals whose d ln m/d ln V was 1 or more, another meta-GGA found no magnetic order in half, and typically differed by a factor of two in the rest."}, "notes": ["The remaining notes are on the crystal's structure and ground state.", "r²SCAN leaves the 4f electron of trivalent Ce at the Fermi level, which can make an insulator a metal. A partly filled 4f shell has several states in r²SCAN, and a calculation can end in one that is up to 0.1 eV per atom above the lowest.", "r²SCAN can give a metal moments that are too large, or that the real one lacks, and can choose the wrong order."], "structure": {"origin_choice": 2, "cell": {"a": 14.375}, "sites": [["Ce", "8a", 0.125, 0.125, 0.125], ["Cr", "16d", 0.5, 0.5, 0.5], ["Al", "16c", 0, 0, 0], ["Al", "48f", 0.4894, 0.125, 0.125], ["Al", "96g", 0.0584, 0.0584, 0.3263]], "relaxed_in": "r²SCAN", "starting_structure": "a measured one from the Crystallography Open Database"}, "values": {"log_moment_slope_with_log_volume": 3.28, "hydrostatic_bulk_modulus_GPa": 93.7}, "ground_state": {"method": "r²SCAN", "program": "dft", "energy_above_hull_meV_per_atom": 0, "magnetic_order": "ferromagnetic"}, "notes_on_the_results": {"notes": ["With 2% less and more volume (steps of 0.02 in ln V), and the shape and atoms relaxed, in the same magnetic order, the pressure changes by +1.96 and −1.79 GPa, which is a bulk modulus of 93.7 GPa.", "The integral of the spin density's size, which is 0.24 μB per atom, changes by −6.45% when squeezed and by +6.66% when stretched, so d ln m/d ln V is 3.28. The net moment changes by −0.134 and +0.124 μB per formula unit."]}, "run_times": {"this_property": ["r²SCAN relaxation in a fixed cell, 3 runs (46 atoms, 5×5×5 k-mesh, spin-polarised): from 2.0 min (2 steps) to 2.4 min (3 steps) on 16 vCPUs (AMD EPYC), summing to 6.6 min."]}}